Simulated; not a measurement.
{"formula": "Zr3Co8Ga", "space_group": "R3m", "property": "magnetic ground state among collinear orders", "method": {"name": "r²SCAN", "program": "dft", "known_error": "On metals of V to Ni other than oxides and halides in our tests, it told rightly whether a magnet has a net moment or is an antiferromagnet in 82 of 96, made strong magnets' net moments 14% too large on average, and gave moments to 13 of 22 that have no magnetic order. Its competing phases and elements may have used any of our builds. Put on one zero, their energies agreed within 0.13 meV per atom in nine of ten, but about one magnetic run in fifty ended in another state."}, "notes": ["The moments are spins alone, and a site's is that within a sphere whose radius is about 0.4 of its atom's shortest bond.", "A label such as Zr1 counts that element's sites, in the structure's order.", "Moments that are too large can reverse the polarisation's sign, as they do in iron.", "r²SCAN puts the magnetic metals Cr, Fe and Co too low in energy beside many of their compounds, so one that has been made can seem unstable, most of all where that element is among its competing phases.", "In our tests r²SCAN made most magnetic metals' net moments too large, a few by over half. A weak moment can be several times too large, and even a large one may not be real."], "caution": "Some of these results are doubtful; see the notes after them.", "values": {"magnetic_order": "ferromagnetic", "kind_of_order_is_decided_in_this_method": true, "net_moment_μB_per_formula_unit": 9.32, "magnetisation_T": 0.67, "site_moments_μB": {"Zr1": -0.31, "Zr2": -0.35, "Zr3": -0.36, "Co1": 1.54, "Co2": 1.41, "Co3": 1.44, "Co4": 1.51}, "spin_polarisation_at_fermi_level_percent": -52, "list_of_orders": [{"order": "parallel spins", "energy_meV_per_magnetic_atom": 0}, {"order": "spins opposed in none of the Co1–Co3 pairs at 2.41 Å, none of the Co2–Co4 pairs at 2.42 Å, all of the Co1–Co4 pairs at 2.44 Å and none of the Co2–Co3 pairs at 2.44 Å", "energy_meV_per_magnetic_atom": 14.8}, {"order": "spins opposed in none of the Co1–Co3 pairs at 2.41 Å, none of the Co2–Co4 pairs at 2.42 Å, none of the Co1–Co4 pairs at 2.44 Å and all of the Co2–Co3 pairs at 2.44 Å", "energy_meV_per_magnetic_atom": 28}, {"order": "spins opposed in all of the Co1–Co3 pairs at 2.41 Å, none of the Co2–Co4 pairs at 2.42 Å, none of the Co1–Co4 pairs at 2.44 Å and none of the Co2–Co3 pairs at 2.44 Å", "energy_meV_per_magnetic_atom": 34}]}, "structure": {"cell": {"a": 4.856, "c": 23.798}, "sites": [["Zr", "3a", 0, 0, 0], ["Zr", "3a", 0, 0, 0.1276], ["Zr", "3a", 0, 0, 0.5108], ["Co", "3a", 0, 0, 0.3172], ["Co", "3a", 0, 0, 0.8169], ["Co", "9b", 0.1665, 0.8335, 0.3998], ["Co", "9b", 0.1657, 0.8343, 0.9002], ["Ga", "3a", 0, 0, 0.6334]], "relaxed_in": "r²SCAN", "starting_structure": "a calculated one, made by putting other elements into a structure from the Materials Project or the Crystallography Open Database and relaxing it with the learned potential PET-OMat"}, "ground_state": {"method": "r²SCAN", "program": "dft", "energy_above_hull_meV_per_atom": 64}, "notes_on_the_results": {"notes": ["By their coarse meshes of k-points, the list's energies can be several meV off.", "The polarisation is averaged over about 0.1 eV, and is negative since it favours the minority spin.", "The opposed moments on Zr are too small to count in the order's name, and over 0.5 μB they would make it ferrimagnetic.", "This is the lowest state found from 22 collinear starts. The list's distances and energies, per Co, are from rougher runs with fewer k-points, on the structure relaxed from parallel spins. With the two compared states relaxed and with the full k-points, the best other state of short period (spins opposed in all of the Co1–Co3 pairs at 2.41 Å, all of Co2–Co4 at 2.42 Å, none of Co1–Co4 at 2.44 Å and none of Co2–Co3 at 2.44 Å) lies 36 meV per Co higher. An order that turns over less often, as with two layers up and two down, or unevenly, as with one spin in four, lies closer to parallel spins, at +13.7 meV per Co with the full k-points, but isn't counted as the best other state. At least one more order whose period is longer than the shortest in its direction lies closer too, and isn't counted either. The list leaves out further states, from +33 up.", "The best other state, which lay at +56 meV per Co in the rougher runs, has relaxed into a structure that differs from the ground state's by a strain of up to 3.3% and shifts of up to 0.05 Å. A start with parallel spins that is relaxed from there reaches no clearly lower form."]}}